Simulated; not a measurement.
{"subject": "Diffusion of one Mo adatom on Ru(0001) with In in a quarter of its top layer", "series": ["Adatoms on Ru(0001) with In in a quarter of its top layer, in which the adatom changes", "Mo adatoms on Ru(0001), with a solute in a quarter of its top layer, in which the solute changes"], "substrate": "The cell has In₄Ru₆₀ and one adatom, in 10.76 × 10.76 Å at 60°, and is 21.9 Å high. It was cut from the hcp crystal (a = 2.691 Å in PBEsol, and r²SCAN+rVV10's c/a of 1.577), with close-packed rows along x, and its lowest 32 atoms are held. The added element's arrangement is a chosen model, p(2×2), and wasn't compared with others, such as mixed, clustered or misfitted ones. The clean slab was relaxed in each semilocal method, also from one random shake, after which it distorted by up to 0.12 Å in RPBE (which lowers the cell by 0.02 eV). Each method keeps its own lowest structure, and the others' began from r²SCAN+rVV10's. No other reconstruction was tried, whatever the real face does.", "method": {"PBEsol": "Plane-wave PAW in the DFT code, with a cutoff of 420 eV (the middle of a smooth one), 3 × 3 k-points centred on Γ, Gaussian smearing of 0.15 eV extrapolated to zero, and a dipole correction. Spin is collinear, with a free moment. Each site and saddle is converged to 0.03 eV/Å on DFT's own forces, and each saddle's DFT curvature along its path is negative or nearly zero, unless a doubt says otherwise. Forces had an SCF tolerance of 1e-6 eV an atom, which is looser than the default. Each energy had the default, and the program's search for lower electronic states. In a magnetic slab that search keeps the order of the slab's moments.", "r²SCAN+rVV10": "Converged in the same way at its own lattice constant (+0.2%), with a cutoff of 450 eV. PBEsol's points didn't give its barriers, so it had a search of its own, from those paths.", "RPBE": "Converged in the same way at its own lattice constant (+1.6%), with a cutoff of 420 eV. Its points began at PBEsol's, and it had no search of its own for other sites or paths.", "search": "The learned potential PET-MAD-S v1.6.0 and then PET-OMAD-S v1.0.0, corrected to this case's 33 PBEsol points, proposed the structures. From 9 unlike places it found 2 sites and traced 2 paths between sites, and 1 exchange with one surface atom, of which DFT followed the lowest if it came within about 0.6 eV of the hops. Every energy here is DFT's, but which sites a saddle joins, and the stability of each point in other directions, rest on that corrected potential.", "left_out": "The energies have no zero-point or thermal part, and no spin–orbit coupling. The cell is neutral, and the surface has no defects but those named."}, "known_errors": ["No measurement on a strained, capped, alloyed or partly covered metal was compared. Against 87 measured barriers on flat faces, mostly of metals, r²SCAN+rVV10's median error is 26% (0.08 eV), more often too high than too low, which misses our mark of 20%. Between cases that share an adatom or a substrate and differ by over 0.1 eV, it has the right order in 169 of 186 pairs, with a mean error of 47% of the mean difference. The measurements have errors too, and those of different laboratories sometimes differ severalfold. On the 67 that all three have, the median errors are 25% in r²SCAN+rVV10, 26% in PBEsol and 19% in RPBE.", "Against 26 measured adsorption energies of metal atoms, nearly all on metals, r²SCAN+rVV10's median error is 26% (0.53 eV; always guessing the measured median gives 15%), and it binds too strongly in 21. That misses our mark of 10%.", "A harder search from other starts, begun on another potential, was made for 24 random cases of this sort. It changed none of 31 barriers by over 0.03 eV, and 2 more had a value in only one of the searches. Rearranged structures are only met by chance, and it met one over 0.1 eV below the usual search's lowest in 1 of those cases. In one its lowest site was 1.6 eV (20%) higher.", "In 15 random cases on flat metals, two more layers with a finer k-mesh and more vacuum changed barriers by a mean of 0.01 eV (2% of their mean size) and at most 0.03 eV, and adsorption energies by a mean of 0.04 eV (1% or less of their mean size) and at most 0.14 eV. In 1 case the larger cell gave no barrier. In one more the two cells' lowest sites were unlike structures, 2.8 eV apart.", "In 11 random cases on flat metals, a wider cell changed barriers by a mean of 0.01 eV (3% of their mean size) and at most 0.07 eV, and adsorption energies by a mean of 0.04 eV (1% of their mean size) and at most 0.11 eV. In one more the two cells' lowest sites were unlike structures, 1.1 eV apart."], "meanings": "An adsorption energy is from the clean slab and the free atom, and is negative where the atom binds. A barrier for hopping is the highest saddle on the lowest route that was found from the adatom's lowest site to a copy of it, less that site's energy. A structure counts as rearranged, and not as a site, if an atom of the slab has left its place, or if the adatom lies over 2 Å below where it would touch the slab from above (by covalent radii). In an exchange the adatom takes a surface atom's place, and that atom becomes the adatom. Its barrier also counts from the lowest site.", "doubts": ["Some of these results are doubtful; see the notes after them."], "energies_eV": {"barrier for hopping, in the easiest direction": {"PBEsol": 2.124, "r²SCAN+rVV10": 1.944, "RPBE": 1.968}, "barrier for exchange with a surface atom": {"PBEsol": 2.352, "r²SCAN+rVV10": 2.276, "RPBE": 2.06}, "adsorption energy": {"PBEsol": -6.024, "r²SCAN+rVV10": -4.801, "RPBE": -4.686}, "energy after an exchange, from the adatom's lowest site": {"PBEsol": -1.304}}, "agreement_between_methods": ["The barrier for hopping spans 0.180 eV among these 3 methods, or 9% of their mean size.", "The adsorption energy spans 1.338 eV among these 3 methods, or 26% of their mean size.", "Of the easiest hop and exchange, the easiest hop is lower in PBEsol, r²SCAN+rVV10 and RPBE.", "They agree on the sign of each energy that more than one of them gives."], "rates_per_second": {"about": "At 25, 100, 250 and 400 °C, for crossing one copy of that saddle from the site that its barrier counts from, by transition-state theory with no tunnelling or recrossing. Every method takes PBEsol's prefactors, which treat the adatom alone, on a held slab, as a quantum harmonic oscillator. The prefactors haven't been checked against measurements, and an error of 0.1 eV in a barrier changes a rate 49-fold at 25 °C and 5.6-fold at 400 °C.", "hopping, in the easiest direction": {"prefactor": "3.7e12, 3.7e12, 3.7e12, 3.7e12 (from vibrations of 4.1, 4.1 and 7.3 THz at the site, and 4.5 and 7.5 THz across the saddle)", "PBEsol": "4.6e-24, 7.6e-17, 1.3e-8, 4.6e-4", "r²SCAN+rVV10": "5.1e-21, 2.0e-14, 6.9e-7, 1.0e-2", "RPBE": "2.0e-21, 9.7e-15, 4.0e-7, 6.8e-3", "fastest_over_slowest": "1.1e3, 2.7e2, 54, 22"}, "exchange with a surface atom": {"prefactor": "3.7e12, 3.7e12, 3.7e12, 3.7e12 (assumed to be that for hopping in the easiest direction, so these rates may be tenfold off or more)", "PBEsol": "6.5e-28, 6.3e-20, 8.1e-11, 9.0e-6", "r²SCAN+rVV10": "1.2e-26, 6.7e-19, 4.4e-10, 3.3e-5", "RPBE": "5.6e-23, 5.5e-16, 5.2e-8, 1.4e-3", "fastest_over_slowest": "8.6e4, 8.8e3, 6.5e2, 1.5e2"}}, "routes_in_PBEsol": {"barrier for hopping, in the easiest direction": "Routes of this height span the whole plane. On the corrected potential one of them has 2 moves, of 3.1 and 3.1 Å, and advances by (5.4, 0.0) Å.", "barrier for exchange with a surface atom": "On the corrected potential the In atom that is pushed out ends 5.2 Å from where the adatom was."}, "sites_and_saddles_in_PBEsol": {"lowest site": {"place": "an hcp hollow (above an atom of the second layer)", "nearest_neighbours_A": "3 Ru at 2.33", "height_over_the_clean_slab's_outermost_atom_A": 1.0, "most_displaced_atom_of_the_slab": "Ru, by 0.18 Å", "adatom's_Bader_charge_e": 0.4, "adatom's_Hirshfeld_moment_muB": 0.0, "change_in_the_work_function_eV": -0.52, "atoms_around_the_adatom_A": "Mo 0.00 0.00 0.00; Ru 1.47 -0.85 -1.59; Ru 0.00 1.70 -1.59; Ru -1.47 -0.85 -1.59; In 0.00 -3.14 -0.93; In -2.72 1.57 -0.93; In 2.72 1.57 -0.93; Ru 0.00 0.00 -3.71"}, "saddle of the hop": {"energy_over_the_lowest_site_eV": 2.124, "place": "0.6 Å from a bridge", "nearest_neighbours_A": "1 Ru at 2.14", "height_over_the_clean_slab's_outermost_atom_A": 1.14, "most_displaced_atom_of_the_slab": "In, by 0.41 Å", "adatom's_Bader_charge_e": 0.38, "adatom's_Hirshfeld_moment_muB": 0.0, "change_in_the_work_function_eV": -0.49, "adatom's_rough_share_of_the_motion_along_the_path": 0.84, "atoms_around_the_adatom_A": "Mo 0.00 0.00 0.00; Ru 0.46 0.81 -1.93; In -1.16 -2.08 -1.15; Ru -2.17 0.46 -1.62; Ru 1.55 -1.65 -1.70; In 1.68 2.92 -0.80; Ru 3.13 0.66 -1.73; Ru -1.01 3.02 -1.79; Ru 0.33 -0.96 -3.86"}, "saddle of the exchange": {"energy_over_the_lowest_site_eV": 2.352, "nearest_neighbours_A": "2 Ru at 2.22", "height_over_the_clean_slab's_outermost_atom_A": 0.72, "most_displaced_atom_of_the_slab": "In, by 1.77 Å, with its neighbours 2 Ru at 2.65, 1 Mo at 2.72 Å", "adatom's_Bader_charge_e": 0.5, "adatom's_Hirshfeld_moment_muB": 0.0, "change_in_the_work_function_eV": -0.42, "adatom's_rough_share_of_the_motion_along_the_path": 0.66, "atoms_around_the_adatom_A": "Mo 0.00 0.00 0.00; Ru 1.50 0.94 -1.34; Ru -1.50 0.93 -1.34; In 0.00 -2.66 0.59; Ru 2.49 -1.54 -1.29; Ru -2.49 -1.54 -1.29; Ru 0.00 3.20 -1.35; Ru 1.32 -0.71 -3.42; Ru -1.33 -0.71 -3.42; Ru 0.00 1.64 -3.44"}, "end of the exchange": {"energy_over_the_lowest_site_eV": -1.304, "nearest_neighbours_A": "1 Ru at 2.57, 2 Ru at 2.59, 4 Ru at 2.65, 2 Ru at 2.70", "height_over_the_clean_slab's_outermost_atom_A": -0.63, "most_displaced_atom_of_the_slab": "In, by 3.28 Å, with its neighbours 2 Ru at 2.70, 1 Ru at 2.87 Å", "place": "in the place of the atom that it pushed out", "adatom's_Bader_charge_e": 0.7, "adatom's_Hirshfeld_moment_muB": 0.0, "change_in_the_work_function_eV": -0.18, "atoms_around_the_adatom_A": "Mo 0.00 0.00 0.00; Ru 1.32 0.76 -2.07; Ru -0.01 -1.54 -2.08; Ru -1.34 0.76 -2.08; Ru 1.30 2.31 -0.02; Ru 2.65 -0.03 -0.02; Ru 1.33 -2.30 -0.01; Ru -1.32 2.30 -0.01; Ru -1.30 -2.37 -0.02; Ru -2.70 0.06 -0.02; In -2.50 -1.44 2.22; Ru 2.68 -1.56 -2.07; Ru -0.01 3.10 -2.07; Ru -2.71 -1.56 -2.06; Ru -0.01 -0.01 -4.20"}, "other site 1": {"energy_over_the_lowest_site_eV": 0.431, "place": "an fcc hollow (above no atom of the second layer)", "nearest_neighbours_A": "3 Ru at 2.32", "height_over_the_clean_slab's_outermost_atom_A": 1.05, "most_displaced_atom_of_the_slab": "Ru, by 0.25 Å", "adatom's_Bader_charge_e": 0.41, "adatom's_Hirshfeld_moment_muB": 0.0, "change_in_the_work_function_eV": -0.46, "atoms_around_the_adatom_A": "Mo 0.00 0.00 0.00; Ru 1.50 0.87 -1.54; Ru -1.51 0.87 -1.54; Ru 0.00 -1.74 -1.54; In -2.71 -1.56 -0.98; In 2.71 -1.56 -0.98; In 0.00 3.14 -0.97; Ru -1.34 -0.78 -3.77; Ru 1.34 -0.78 -3.77; Ru 0.00 1.55 -3.77"}}, "in_the_other_searches": {"r²SCAN+rVV10": {"lowest site": {"place": "an hcp hollow (above an atom of the second layer)", "nearest_neighbours_A": "3 Ru at 2.33", "size_of_the_adatom's_moment_muB": 0.14}, "saddle of the easiest hop": {"place": "the site atop an atom", "nearest_neighbours_A": "1 Ru at 2.26", "size_of_the_adatom's_moment_muB": 3.18}}}, "clean_surface": {"work_function_eV": {"PBEsol": 4.7, "r²SCAN+rVV10": 4.74, "RPBE": 4.4}, "largest_Hirshfeld_moment_of_an_atom_muB": {"PBEsol": 0.0, "r²SCAN+rVV10": 0.62, "RPBE": 0.0}}, "free_atom": {"moment_muB": {"PBEsol": 6.0, "r²SCAN+rVV10": 6.0, "RPBE": 6.0}}, "notes_on_the_results": {"doubts": ["The clean slab is magnetic in r²SCAN+rVV10 (up to 0.62 μB on an atom), but not in PBEsol and RPBE. That magnetism may be an error of the functional, which its values then carry."]}, "run_times": ["r²SCAN+rVV10 relaxation of a bulk metal in the DFT code (2 atoms): 12 s on 8 vCPUs (AMD EPYC).", "r²SCAN+rVV10 relaxation of a clean slab (64 atoms): 971 s on 16 vCPUs (AMD EPYC).", "PBEsol relaxation of a bulk metal in the DFT code (2 atoms): 8 s on 8 vCPUs (AMD EPYC).", "PBEsol relaxation of a clean slab, 2 runs (64 atoms): 38 to 238 s each on 16 vCPUs (AMD EPYC).", "search for sites and paths on the learned potential PET-MAD-S v1.6.0 (65 atoms): 278 s on 8 vCPUs (Intel Xeon).", "PBEsol single points that steer the search in the DFT code, 7 runs (65 atoms): 124 to 208 s each on 16 vCPUs (AMD EPYC, Intel Xeon).", "search for sites and paths on the learned potential PET-OMAD-S v1.0.0, corrected to the DFT points so far, 6 runs (65 atoms): 147 to 196 s each on 8 vCPUs (AMD EPYC, Intel Xeon).", "PBEsol points that settle a minimum, and its search for lower states, in the DFT code, 3 runs (65 atoms): 317 to 1,160 s each on 16 vCPUs (AMD EPYC, Intel Xeon).", "PBEsol points that settle a saddle, and its search for lower states, in the DFT code, 2 runs (65 atoms): 536 to 924 s each on 16 vCPUs (AMD EPYC, AMD EPYC 9755).", "PBEsol single point of a clean slab, with the search for lower states, in the DFT code (64 atoms): 181 s on 16 vCPUs (AMD EPYC).", "PBEsol states of a free atom in the DFT code (1 atoms): 10 s on 8 vCPUs (AMD EPYC).", "PBEsol single points for the adatom's vibrations in the DFT code, 2 runs (65 atoms): 108 to 279 s each on 16 vCPUs (AMD EPYC, Intel Xeon).", "r²SCAN+rVV10 single point of a clean slab, with the search for lower states, in the DFT code (64 atoms): 261 s on 16 vCPUs (AMD EPYC).", "r²SCAN+rVV10 states of a free atom in the DFT code (1 atoms): 25 s on 8 vCPUs (AMD EPYC).", "r²SCAN+rVV10 points that settle a minimum, and its search for lower states, in the DFT code, 3 runs (65 atoms): 834 to 1,606 s each on 16 vCPUs (AMD EPYC 9755, Intel Xeon).", "r²SCAN+rVV10 points that settle a saddle, and its search for lower states, in the DFT code, 2 runs (65 atoms): 1,619 to 2,067 s each on 16 vCPUs (Intel Xeon).", "r²SCAN+rVV10 single points that steer the search in the DFT code, 4 runs (65 atoms): 363 to 2,411 s each on 16 vCPUs (AMD EPYC, Intel Xeon).", "RPBE relaxation of a bulk metal in the DFT code (2 atoms): 8 s on 8 vCPUs (AMD EPYC).", "RPBE relaxation of a clean slab, 2 runs (64 atoms): 54 to 246 s each on 16 vCPUs (AMD EPYC).", "RPBE single point of a clean slab, with the search for lower states, in the DFT code (64 atoms): 253 s on 16 vCPUs (AMD EPYC).", "RPBE states of a free atom in the DFT code (1 atoms): 9 s on 8 vCPUs (AMD EPYC).", "RPBE points that settle a minimum, and its search for lower states, in the DFT code (65 atoms): 720 s on 16 vCPUs (AMD EPYC 9755).", "RPBE points that settle a saddle, and its search for lower states, in the DFT code, 2 runs (65 atoms): 455 to 1,503 s each on 16 vCPUs (AMD EPYC, Intel Xeon)."]}